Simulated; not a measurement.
{"formula": "CaPr2B10O19", "space_group": "C2", "property": "orbital make-up of the electronic states", "method": {"name": "r²SCAN, with Löwdin's projections of the states", "program": "our DFT code", "known_error": "In our tests on 61 crystals, our DFT code and VASP agreed within 0.05 eV on a centre and 1 point on a share nine times in ten, but another choice of orbitals often changes a share by 10 to 60% of itself, and typically moves a centre by 0.1 eV, or by 0.3 for an early metal's d and 0.7 for a metal's p."}, "notes": ["Our DFT code projects the states on free atoms' orbitals, made orthogonal by Löwdin's method, and our own script averages over energy, so counts and shares are approximate.", "A shell's centre is the mean energy of the middle 80% of its filled states, over all its element's atoms, and its marks are the means around their 10% and 90% points. Its count includes its share of the bonds, so a formally empty shell has one too.", "What a shell has below the lowest energy that is counted, as in the 2s bands of N, O and F, is left out, so its count can be short.", "Energies are from the valence-band top, and states are counted down to −12 eV. A shell may have gaps between its marks, so its centre is a mean and needn't be a level. Weight in a distant band can pull a mark far out, and the centre too.", "The shares of the highest filled and the lowest empty state are means over any states that are degenerate with them. Those within 0.3 eV can differ, since a flatter band nearby can outweigh that state.", "The rest of the states lies in shells that aren't named, such as most elements' outer s, or in no orbital, as between the atoms. Most metals' empty p shells aren't projected on, so their neighbours' counts and shares take in part of that weight.", "The empty d shell of Ca is projected on for the shares, and not for the counts.", "The d shells of Ca and Pr are wide enough to take in part of the neighbours' states, so their weight in the filled states can be too high.", "The remaining notes are on the crystal's structure and ground state.", "Pr is calculated as trivalent, with its 4f electrons held in the core, so their moment and levels are left out. Its PAW file is pslibrary's, regenerated with an added f projector that was set by agreement with VASP.", "Pr's filled 4f level can really lie above the anions' bands, and narrow the gap greatly.", "The gap in r²SCAN is usually too narrow, unless a real 4f level lies inside it."], "values": {"filled_shells": {"Pr 5d": {"electrons_per_atom": 1.1, "centre_eV": -2.81, "lower_mark_eV": -5.9, "upper_mark_eV": -0.8}, "B 2p": {"electrons_per_atom": 1.1, "centre_eV": -5.25, "lower_mark_eV": -7.7, "upper_mark_eV": -2.3}, "O 2p": {"electrons_per_atom": 4.9, "centre_eV": -3.06, "lower_mark_eV": -7.3, "upper_mark_eV": -0.5}}, "shares_within_0.3_eV_of_the_valence_band_top_percent": {"O 2p": 96, "Pr 5d": 1, "B 2p": 1, "the rest": 2}, "shares_within_0.3_eV_of_the_conduction_band_bottom_percent": {"Pr 5d": 77, "O 2p": 8, "B 2p": 8, "Ca 3d": 1, "the rest": 7}, "shares_of_the_highest_filled_state_percent": {"O 2p": 97, "Pr 5d": 1, "the rest": 1}, "shares_of_the_lowest_empty_state_percent": {"Pr 5d": 81, "O 2p": 7, "B 2p": 5, "Ca 3d": 1, "the rest": 6}}, "structure": {"cell": {"a": 10.972, "b": 6.545, "c": 9.095, "beta": 91.59}, "sites": [["Ca", "2a", 0, -0.006, 0], ["Pr", "4c", 0.1602, 0.1762, 0.6412], ["B", "4c", 0.0404, 0.5019, 0.3406], ["B", "4c", 0.0688, 0.8711, 0.3744], ["B", "4c", 0.1132, 0.7394, 0.7706], ["B", "4c", 0.1748, 0.192, 0.2938], ["B", "4c", 0.2323, 0.2004, 0.0291], ["O", "2b", 0, 0.9447, 0.5], ["O", "4c", 0.0136, 0.8883, 0.754], ["O", "4c", 0.0713, 0.532, 0.7214], ["O", "4c", 0.0725, 0.3019, 0.3706], ["O", "4c", 0.1138, 0.6568, 0.3881], ["O", "4c", 0.1455, 0.179, 0.1379], ["O", "4c", 0.1476, 0.7329, 0.9272], ["O", "4c", 0.1806, 0.9914, 0.3663], ["O", "4c", 0.1922, 0.1798, 0.8898], ["O", "4c", 0.2141, 0.8062, 0.6802]], "relaxed_in": "r²SCAN", "starting_structure": "a calculated one from the Open Quantum Materials Database"}, "ground_state": {"method": "r²SCAN", "program": "our DFT code", "energy_above_hull_meV_per_atom": 0, "magnetic_order_without_4f_moments": "none"}, "run_times": {"this_property": ["Our DFT code, r²SCAN single point with density of states, 2 runs (32 atoms, 75 k-points, 600-point k-mesh for the density of states): 1.9 to 3.7 min each on 16 vCPUs (Intel Xeon).", "Of these, the runs added for the analysis of the shells (methods run: r²SCAN) used 59 vCPU-minutes.", "Of these, the runs added for the analysis of the band edges (methods run: r²SCAN) used 31 vCPU-minutes.", "A calculation may also rest on runs that weren't added for it."]}}